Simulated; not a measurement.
{"formula": "Tl2Ba2CaCu2O8", "space_group": "I4/mmm", "property": "Bader charges", "method": {"name": "r²SCAN+U (U = 3 eV on Cu), with Bader's analysis of the density", "program": "our DFT code", "known_error": "In our tests on over 100 crystals, our DFT code's and VASP's mean charges of an element differed by 0.01 e in the median, and by about 0.3 e at most, in perchlorates, where our DFT code's match a calculation with all the electrons."}, "notes": ["Sites are numbered by element in the order of the structure's list, and are given only where an element's atoms differ by 0.05 e or more.", "A Bader charge is not an oxidation state: in a salt it's usually smaller, and in an alloy it also counts how the atoms share the space.", "Our own script averages the atoms' charges, and gives any maximum of the density on a bond between two like atoms of a non-metal or metalloid to those atoms.", "The values leave out spin–orbit coupling.", "The remaining notes are on the crystal's structure and ground state.", "In our tests on ten oxides and oxychlorides of divalent Cu, the gap in r²SCAN with a U missed measured ones by 0.4 eV on average, and was from 1.0 too narrow to 0.4 too wide.", "r²SCAN+U can choose the wrong magnetic order, or give one to a crystal that really has none.", "Where Cu is beyond divalent, the gap and the moments can be false: r²SCAN with a U gave both to LaCuO₃, whose films are paramagnetic metals (Wang et al., arXiv:2504.07369, 2025)."], "structure": {"cell": {"a": 3.863, "c": 29.902}, "sites": [["Tl", "4e", 0, 0, 0.2878], ["Ba", "4e", 0, 0, 0.1159], ["Ca", "2a", 0, 0, 0], ["Cu", "4e", 0, 0, 0.4496], ["O", "4e", 0, 0, 0.2197], ["O", "4e", 0, 0, 0.3541], ["O", "8g", 0, 0.5, 0.052]], "relaxed_in": "r²SCAN+U (U = 3 eV on Cu)", "starting_structure": "a calculated one from the Materials Project"}, "values": {"mean_charges_e": {"Tl": 1.41, "Ba": 1.56, "Ca": 1.58, "Cu": 1.05, "O": -1.2}, "charges_of_unlike_sites_e": {"O1": -1.11, "O2": -1.14, "O3": -1.28}, "mean_basin_volumes_Å3": {"Tl": 19.1, "Ba": 22.6, "Ca": 11.0, "Cu": 10.4, "O": 13.5}}, "ground_state": {"method": "r²SCAN+U", "program": "our DFT code", "energy_above_hull_meV_per_atom": 2, "magnetic_order": "antiferromagnetic"}, "run_times": {"this_property": ["Our DFT code, r²SCAN+U single point with Bader charges (30 atoms, 96 k-points, spin-polarised): 42 s on 16 vCPUs (AMD EPYC)."]}}